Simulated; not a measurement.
{"formula": "LaAuZn2Ge", "space_group": "Imm2", "property": "Bader charges", "method": {"name": "r²SCAN, with Bader's analysis of the density", "program": "our DFT code", "known_error": "In our tests on over 100 crystals, our DFT code's and VASP's mean charges of an element differed by 0.01 e in the median, and by about 0.3 e at most, in perchlorates, where our DFT code's match a calculation with all the electrons."}, "notes": ["Sites are numbered by element in the order of the structure's list, and are given only where an element's atoms differ by 0.05 e or more.", "A Bader charge is not an oxidation state: in a salt it's usually smaller, and in an alloy it also counts how the atoms share the space.", "Our own script averages the atoms' charges, and gives any maximum of the density on a bond between two like atoms of a non-metal or metalloid to those atoms.", "Electrons between the atoms, as in an electride, count as an atom's unless the density has a maximum there.", "The values leave out spin–orbit coupling."], "values": {"mean_charges_e": {"La": 1.56, "Au": -0.97, "Zn": 0.01, "Ge": -0.6}, "charges_of_unlike_sites_e": {"Zn1": -0.06, "Zn2": 0.07}, "mean_basin_volumes_Å3": {"La": 22.5, "Au": 24.2, "Zn": 15.9, "Ge": 21.1}}, "structure": {"cell": {"a": 4.293, "b": 4.339, "c": 10.705}, "sites": [["La", "2a", 0, 0, 0], ["Au", "2b", 0, 0.5, 0.2499], ["Zn", "2a", 0, 0, 0.6187], ["Zn", "2b", 0, 0.5, 0.7476], ["Ge", "2a", 0, 0, 0.3882]], "relaxed_in": "r²SCAN", "starting_structure": "a calculated one from the Alexandria database"}, "ground_state": {"method": "r²SCAN", "program": "our DFT code", "energy_above_hull_meV_per_atom": 39, "magnetic_order": "none"}, "notes_on_the_results": {"notes": ["The remaining notes are on the crystal's structure and ground state.", "The crystal lies 39 meV per atom above another structure of this formula, one built by analogy with a form of BaAuZn₂Ge, in space group I4mm."]}, "run_times": {"this_property": ["Our DFT code, r²SCAN single point with Bader charges (5 atoms, 864 k-points): 34 s on 4 vCPUs (Intel Xeon)."]}}